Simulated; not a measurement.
{"fragment": "Ir(hfac)(CO)2", "formula": "IrC7HO4F6", "covered_by": "B*, 4 in the cell, or 2.2 a nm²", "abbreviations": {"hfac": "hexafluoroacetylacetonate, C5HO2F6"}, "face": "Ir(211)", "about": "Part of a network of reactions for the thermal atomic layer deposition of Ir on itself. The slab was cut from the crystal at rev-vdW-DF2's lattice (a = 3.859 Å), and is 8.5 Å thick, with its lowest 50% of atoms held. It has (111) terraces three atoms wide, between (100) steps. In rev-vdW-DF2's tests of this slab with Cl, CO and an adatom, a finer k-mesh than the energies' moved an energy of adsorption by up to 0.008 eV (0.4%), a wider cell (where the site was the same) by 0.009 eV (0.5%), and more held layers by 0.02 eV (1.2%), where the percentages are of those energies' mean size.", "method": "Plane-wave PAW DFT in our DFT code. rev-vdW-DF2 made the structures and vibrations, from starts that learned potentials proposed, and r²SCAN+rVV10, optB88-vdW and RPBE are single points on those structures. optB88-vdW is close kin to rev-vdW-DF2, so their agreement shows little. RPBE has no dispersion, so it binds large fragments too weakly, to the slab and to each other. A star marks what is adsorbed. Energies are electronic, with no zero-point energy unless they say so. PET-MAD ran with D3 dispersion. The slab is Ir120, with its lowest 60 atoms held, in a cell of 1.82 nm² by 27.5 Å, with a dipole correction. Its k-mesh is 2×2 shifted for structures and 2×2 shifted for energies, which are extrapolated from a Gaussian smearing of 0.2 eV. Each energy had a search for lower electronic states. rev-vdW-DF2's also tested for a magnet, and the other methods have spin only where it found one. In a bond or a structure the slab's atoms are marked (s) and the layer's (l), and z is from the slab's highest atom under the layer alone. Atoms count as bonded within 1.22 times the sum of their covalent radii plus 0.1 Å, and hollows of different stacking aren't told apart. Wavenumbers are with the slab held still, so by the reduced mass the stretch of a bond to one of its atoms is too low, by up to about half where that atom is much the lighter. The layer is held still too, so the stretch of a heavy atom's bond to one of its light atoms can be several times too low. The layer serves as the surface. Its atoms stay near their places in the lowest arrangement found in which all touch the slab, and none of the slab's moves by over about 1.8 Å. Each energy is taken against that layer alone. Whatever the equation names is added to the whole layer. Whether such a layer would form, or last at a process's temperature, isn't tested here.", "the_layer_alone_in_rev-vdW-DF2": {"copies_by_their_bonds": {"B to 4 Ir": 4}}, "known_errors": ["Against 9 binding energies of H, O and small molecules on Ru, Rh and Ir, derived from measurements, the mean absolute error was 0.33 eV (29% of the mean size) in rev-vdW-DF2, 0.49 (43%) in r²SCAN+rVV10, 0.33 (29%) in optB88-vdW and 0.29 (25%) in RPBE. In rev-vdW-DF2, all of them were too strong. RPBE's error is mostly that of NH₃ and two alkanes, which it binds too weakly or not at all. In rev-vdW-DF2, 7 differences between them of over 0.2 eV (0.61 on average) were 25% off, and 100% had the right sign. So rev-vdW-DF2 missed our pass mark (0.2 eV and 25%, with differences under 50% off and 85% right in sign). Trends between faces are barely tested. No measured case had a halogen, a precursor or a large ligand, or was on Mo or a compound.", "In all 26 whole reactions that were checked against tabulated enthalpies (of metal halides, carbonyls and RuO₄), all four methods put the way from the gaseous precursor to the film too far uphill, by a mean 1.6 to 1.9 eV a molecule (47% to 57% of the mean size). Their spread doesn't show this error, and how it's shared among the steps is unknown.", "That check is of clean faces. Among spectators only two values were checked, water's binding among O on Ru and CO's barrier to burning among O on Rh (with 0.44 of a layer, against the measured 0.5), and the mean absolute error was 0.18 eV (20% of the mean size) in rev-vdW-DF2, 0.33 (37%) in r²SCAN+rVV10, 0.18 (21%) in optB88-vdW and 0.27 (30%) in RPBE. These are too few for a pass.", "A lower arrangement may exist. A fragment that is no step's reactant has seldom had such a start.", "Of 161 random states and tops on covered faces, a search twice as long from another seed found one lower by over 0.1 eV for 29 (18%), by 1.12 eV at most, and only a higher one for 25. It found one for 1 of the 2 that had none.", "In 14 random cases with no spin in the narrower cells, VASP's r²SCAN+rVV10 gave the saddles' heights over their two ends within 0.008 eV of this program's on average (1.0% of their mean size), and 0.04 eV at worst."], "search": "The learned potential PET-MAD relaxed 112 starts, and then 96 changes to the lowest. The starts brought the free molecule down onto the layer, and as that could bond its centre to the surface, 72 more were docked. Another learned potential relaxed the lowest again, with more starts. DFT relaxed 4 of the proposed structures.", "reaction": "Ir(hfac)(CO)2(g) → Ir(hfac)(CO)2*", "its_energy_eV": {"covered": {"rev-vdW-DF2": -3.34, "r²SCAN+rVV10": -3.9, "optB88-vdW": -3.41, "RPBE": -1.62, "range": "2.28 eV, 74% of their mean size (0.56 eV without RPBE)", "signs": "agree"}, "clean": {"rev-vdW-DF2": -4.2, "r²SCAN+rVV10": -5.01, "optB88-vdW": -4.12, "RPBE": -1.64}}, "rise_from_the_clean_face_eV": {"rev-vdW-DF2": 0.86, "r²SCAN+rVV10": 1.11, "optB88-vdW": 0.71, "RPBE": 0.02, "range": "1.09 eV, 161% of their mean size (0.40 eV without RPBE)", "signs": "too near zero to tell"}, "in_rev-vdW-DF2": {"bonded": "Ir to 1 B and 2 Ir; C to 1 Ir (×2)", "bonded_on_the_clean_face": "Ir to 5 Ir; C to 1 Ir (×4); O to 1 Ir", "bonds_to_the_slab_Å": {"Ir1–B(l)": [2.02], "Ir1–Ir(s)": [2.71, 2.71], "C2–Ir(s)": [1.94], "C4–Ir(s)": [1.94]}, "own_bonds_Å": {"Ir1–C2": 2.13, "C2–O3": 1.18, "Ir1–C4": 2.13, "C4–O5": 1.18, "Ir1–O6": 2.05, "O6–C7": 1.28, "C7–C8": 1.4, "C8–C10": 1.4, "Ir1–O11": 2.05, "C10–O11": 1.28, "C10–C12": 1.54, "C12–F13": 1.34, "C12–F14": 1.35, "C12–F15": 1.35, "C7–C16": 1.54, "C16–F17": 1.35, "C16–F18": 1.34, "C16–F19": 1.35}, "bader_charge_e": -0.51, "bader_charges_e": {"Ir1": 0.56, "C2": 0.82, "O3": -1.06, "C4": 0.82, "O5": -1.06, "O6": -1.04, "C7": 0.79, "C8": -0.0, "C10": 0.79, "O11": -1.04, "C12": 1.78, "F13": -0.63, "F14": -0.63, "F15": -0.61, "C16": 1.78, "F17": -0.63, "F18": -0.63, "F19": -0.61}, "work_function_eV": {"the_layer_alone": 5.61, "with_it": 5.7}, "wavenumbers_cm-1": "16 28 30 36 37 53 60 78 80 89 101 117 143 156 172 187 204 211 241 253 261 314 347 355 393 410 451 473 473 487 501 502 510 516 582 584 665 690 720 740 800 814 931 1076 1087 1094 1120 1137 1143 1201 1283 1424 1525 1549 1830 1851 3146", "structure_Å": "Ir1 0.00 0.00 2.01; C2 -1.21 -1.75 2.04; O3 -1.65 -2.24 3.02; C4 -1.77 1.18 2.05; O5 -2.35 1.48 3.04; O6 1.47 -1.20 2.79; C7 2.60 -0.76 3.19; C8 3.01 0.56 3.36; H9 4.03 0.75 3.69; C10 2.15 1.65 3.20; O11 0.94 1.65 2.80; C12 2.64 3.05 3.61; F13 2.12 4.00 2.82; F14 3.99 3.14 3.55; F15 2.27 3.30 4.88; C16 3.56 -1.90 3.60; F17 4.85 -1.49 3.58; F18 3.44 -2.96 2.79; F19 3.27 -2.29 4.86; Ir(s) -0.95 -1.69 0.12; Ir(s) -1.53 1.21 0.13; B(l) 0.40 0.09 0.03"}, "notes": ["Ir(hfac)(CO)2* is bound differently on the clean face (Ir to 5 Ir; C to 1 Ir (×4); O to 1 Ir), so the two faces' values are of unlike states."], "doubts": ["Some of these results are doubtful; see the notes after them."], "notes_on_the_results": {"doubts": ["In rev-vdW-DF2 1 of 4 starts of Ir(hfac)(CO)2* on the clean face didn't stay as they were. The lowest of those became Ir(hfac)(CO)* + CO*, 0.40 eV below the given state, which may be short-lived."]}, "run_times": ["a search for a fragment's layers with the learned potential PET-MAD (163 atoms): 7,019 s on 16 vCPUs (AMD EPYC).", "anneals by molecular dynamics, and relaxations with a learned potential, and not DFT (124 atoms): 29 s on one shared H100.", "relaxations with a learned potential, and not DFT, 2 runs (124 to 143 atoms): 1 to 60 s each on one shared H100.", "rev-vdW-DF2 relaxation of a slab in our DFT code, 8 runs (124 to 143 atoms): 175 to 2,934 s each on 16 vCPUs (AMD EPYC, Intel Xeon).", "rev-vdW-DF2 single point on a slab in our DFT code, with a search for lower electronic states, 4 runs (124 to 143 atoms): 97 to 670 s each on 16 vCPUs (AMD EPYC, Intel Xeon).", "a search for a fragment's poses with the learned potential PET-MAD (143 atoms): 2,966 s on 16 vCPUs (AMD EPYC).", "r²SCAN+rVV10 single point on a slab in our DFT code, with a search for lower electronic states, 2 runs (124 to 143 atoms): 470 to 556 s each on 16 vCPUs (Intel Xeon).", "optB88-vdW single point on a slab in our DFT code, with a search for lower electronic states, 2 runs (124 to 143 atoms): 88 to 154 s each on 16 vCPUs (AMD EPYC, Intel Xeon).", "RPBE single point on a slab in our DFT code, with a search for lower electronic states, 2 runs (124 to 143 atoms): 83 to 227 s each on 16 vCPUs (AMD EPYC, Intel Xeon).", "rev-vdW-DF2 force constants of an adsorbate by finite differences in our DFT code, 4 runs (143 atoms): 1,171 to 2,226 s each on 16 vCPUs (AMD EPYC, Intel Xeon)."]}